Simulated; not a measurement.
{"formula": "K2PbCr2O8", "space_group": "R-3m", "property": "refractive index and optical absorption", "method": {"name": "r²SCAN by independent particles, moved to HSE06's gap, without excitons, local fields, phonons or spin–orbit coupling", "program": "dft", "known_error": "In our tests on 54 crystals with direct gaps over 1.2 eV, it missed the refractive index measured below the gap by 3% on average, while Abbe numbers were about a quarter too high, and absorption near the edge was often only half the measured."}, "notes": ["If p, d or f levels of Pb form a band edge, spin–orbit coupling mixes them, which can shrink the spread between polarisations.", "The chromate ion also absorbs light below this gap, by an excitation within the ion, so the gap is no edge of absorption. The onsets and the Abbe number are then too high, and the index too low.", "The onsets share the error of HSE06's gap. We have no test on chromates, and in our tests on 35 oxides of other early transition metals with wide gaps, HSE06 lay 1.0 eV above the measured edge of absorption on average.", "Coordinates of k are in the reciprocal axes of the conventional cell.", "The remaining notes are on the crystal's structure and ground state.", "In a chromate or an alkali metal's vanadate, the gap in r²SCAN can be too wide, as four were by 15 to 23% in our tests.", "With spin–orbit coupling a gap in r²SCAN is usually too narrow, so it needn't be nearer the real one than the gap without."], "caution": "Some of these results are doubtful; see the notes after them.", "structure": {"cell": {"a": 5.693, "c": 20.885}, "sites": [["K", "6c", 0, 0, 0.1983], ["Pb", "3a", 0, 0, 0], ["Cr", "6c", 0, 0, 0.4006], ["O", "6c", 0, 0, 0.3231], ["O", "18h", 0.1584, 0.8416, 0.5739]], "relaxed_in": "r²SCAN", "starting_structure": "a calculated one from the Materials Cloud three-dimensional crystals database, as copied in the data set Massive Atomic Diversity"}, "values": {"refractive_index_at_long_wavelengths": 2.08, "electronic_permittivity": 4.34, "refractive_index_at_589_nm": 2.18, "refractive_index_at_589_nm_by_polarisation": {"across c": 2.21, "along c": 2.12}, "birefringence_at_long_wavelengths": 0.055, "birefringence_at_589_nm": 0.089, "abbe_number": 15, "onset_of_direct_absorption_at_1_per_μm_eV": 3.7, "onset_above_band_gap_eV": 0.08, "onset_of_direct_absorption_at_10_per_μm_eV": 3.84, "direct_absorption_at_589_nm_per_μm": 0, "efficiency_of_an_ideal_solar_cell_0.5_μm_thick_by_direct_absorption_percent": 0.5}, "ground_state": {"method": "r²SCAN", "program": "dft", "energy_above_hull_meV_per_atom": 0, "magnetic_order": "none"}, "notes_on_the_results": {"notes": ["Every transition is moved up by 0.93 eV, which makes the least direct gap 3.70 eV, as in HSE06. The band gap in HSE06 is 3.63 eV, and without phonons nothing is absorbed between the two.", "The transition across r²SCAN's least direct gap, at the zone-boundary point k = (0, 0, 1.5), is allowed: its Kane energy 2|p|²/m is 1.45 eV, as a mean over polarisations (2.2 across c and 0.00 along c). That is summed over the 2 transitions within about 0.03 eV of the lowest.", "Some polarisation reaches 1 per μm at 3.70 eV, and at 3.92 eV all of them do, a spread of 0.21 eV. By axis, it is first reached at 3.70 eV across c and 3.92 eV along c.", "Up to 11 eV, the mean ε₂, smoothed, has 5 peaks, of which the lowest in energy and the most prominent are 4.6 at 4.1 eV, 4.7 at 4.7 eV, 7.8 at 8.1 eV and 5.2 at 9.3 eV.", "Spin–orbit coupling, which is left out, narrows the least direct gap by 0.22 eV, and may move the onsets by as much."]}, "run_times": {"this_property": ["HSE06 single point with band energies (13 atoms, 4×4×4 k-mesh, bands at 1 k-point): 20 s on 16 vCPUs (AMD EPYC).", "r²SCAN single point with independent-particle optics, 2 runs (13 atoms, 108 k-points): 13 s (1 k-point for the optics, 32 empty bands) and 5.5 min (52 empty bands) on 4 vCPUs (AMD EPYC).", "Together these used 28 vCPU-minutes."]}}